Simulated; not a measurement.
{"formula": "RbAgRuBr6", "space_group": "C2", "property": "altermagnetism and spin splitting", "method": {"name": "r²SCAN+rVV10", "program": "dft", "known_error": "Its classing of a given order agreed with a second analysis for all 137 antiferromagnets in our tests, so it is as sure as the calculated order and structure."}, "notes": ["These values belong to the calculated collinear order, which may well not be the real one, and another order would have others.", "The remaining notes are on the crystal's structure and ground state.", "Without a U, the gap in r²SCAN+rVV10 of a compound with moments on an open d shell can be several times too narrow.", "r²SCAN+rVV10 can choose the wrong magnetic order, or give one to a crystal that really has none."], "caution": "The crystal's structure or ground state is in some doubt; see the notes after the results.", "values": {"is_altermagnet": false, "largest_spin_moment_within_a_sphere_μB": 1.28}, "structure": {"cell": {"a": 7.191, "b": 11.698, "c": 7.161, "beta": 91.46}, "sites": [["Rb", "2a", 0, 0, 0], ["Ag", "2b", 0, 0.6842, 0.5], ["Ru", "2b", 0, 0.3323, 0.5], ["Br", "4c", 0.1472, 0.485, 0.6905], ["Br", "4c", 0.1713, 0.1866, 0.6916], ["Br", "4c", 0.2385, 0.821, 0.7245]], "relaxed_in": "r²SCAN+rVV10", "starting_structure": "a calculated one from the Alexandria database"}, "ground_state": {"method": "r²SCAN+rVV10", "program": "dft", "energy_above_hull_meV_per_atom": 81, "magnetic_order": "antiferromagnetic"}, "notes_on_the_results": {"notes": ["In the calculated order, spins are opposed in all of the Ru–Ru pairs at 6.87 Å and in all at 7.16 Å. The real crystal's pattern can be another.", "It isn't an altermagnet, since a translation takes one spin's atoms to the other's, which makes the two spins' bands the same at every k-point. None of the orders that were searched is one.", "The remaining notes are on the crystal's structure and ground state.", "The crystal's relaxation began in space group P312 with 9 atoms in the primitive cell, and didn't keep that symmetry.", "The ground state leaves out spin–orbit coupling, which is strong on Ru, and can change or remove the moments, and with them the order and any gap."]}}